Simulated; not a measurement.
{"formula": "SrCa4P8", "space_group": "C2/m", "property": "large polarons", "method": {"name": "r²SCAN, by Fröhlich's model and Feynman's solution of it, from the band masses, the Born charges and the vibrations at Γ", "program": "dft", "known_error": "In our tests on six simple semiconductors and halides, the electrons' coupling lay within 20% of the value that follows from measurements in five (listed by Devreese, arXiv:cond-mat/0004497) and was half of it in CuCl (whose measured phonon we took from memory), and holes, edges of d or f bands and compounds of Pb, Bi or Po weren't tested."}, "notes": ["Masses are in electron masses, at the polar phonons' energy from each band edge, and α is the Fröhlich coupling. The model leaves out short-range forces, which can trap a carrier whatever its α.", "Here k is in the reciprocal vectors of the cell that is given.", "The remaining notes are on the crystal's structure and ground state.", "The gap in r²SCAN is typically 20 to 30% too narrow, by our tests."], "caution": "Some of these results are doubtful; see the notes after them.", "structure": {"cell": {"a": 6.993, "b": 11.929, "c": 7.545, "beta": 107.18}, "sites": [["Sr", "2a", 0, 0, 0], ["Ca", "4g", 0, 0.3262, 0], ["Ca", "4h", 0, 0.1645, 0.5], ["P", "4i", 0.2805, 0, 0.7425], ["P", "4i", 0.4486, 0, 0.3386], ["P", "8j", 0.2221, 0.3453, 0.7332]], "relaxed_in": "r²SCAN", "starting_structure": "a calculated one, made by putting other elements into a structure from the Materials Project or the Crystallography Open Database and relaxing it with the learned potential PET-OMat"}, "values": {"electron_frohlich_coupling": 0.9, "electron_polaron_binding_meV": 31, "electron_polaron_mass_m_e": 0.64, "hole_frohlich_coupling": 0.964, "hole_polaron_binding_meV": 33, "hole_polaron_mass_m_e": 0.81, "mean_longitudinal_polar_phonon_meV": 34}, "ground_state": {"method": "r²SCAN", "program": "dft", "energy_above_hull_meV_per_atom": 7, "magnetic_order": "none"}, "notes_on_the_results": {"notes": ["ε∞ is 8.28 and ε₀ is 15.1, and 1/ε∞ − 1/ε₀, as a mean over directions, is 0.0544. The longitudinal polar modes that screen most lie between 18 and 60 meV. One mean stands for them only roughly.", "Electrons, at a point near k = (0.66, 0, −0.43): the conductivity mass is 0.53, and α uses ⟨√m⟩² = 0.65. Summed over the polar modes, α is 0.90, and with a mean phonon of 34 meV the length √(ħ/2mω) is 13.2 Å. The polaron is bound by 30.8 meV, and its mass is 0.64. With the band's anisotropy, the coupling is taken to add to the polaron's mass as α = 1.10 would in a round band. By direction and band, the masses run from about 0.36 to 4.2 or more, so one mass stands for them only roughly.", "Holes, at a point near k = (0.67, 0, −0.33): the conductivity mass is 0.66, and α uses ⟨√m⟩² = 0.75. Summed over the polar modes, α is 0.96, and with a mean phonon of 34 meV the length √(ħ/2mω) is 12.3 Å. The polaron is bound by 33.1 meV, and its mass is 0.81. With the band's anisotropy, the coupling is taken to add to the polaron's mass as α = 1.11 would in a round band. By direction and band, the masses run from about 0.43 to 2.3 or more, so one mass stands for them only roughly.", "With so narrow a calculated gap, ε∞ and a light band's mass can be far off, and the polarons' values with them."]}, "run_times": {"this_property": ["r²SCAN DFPT Γ-point phonons, permittivity and Born charges with their ground state (13 atoms, 84 k-points, further k-points of its own for the field's response): 66 s on 16 vCPUs (AMD EPYC).", "r²SCAN single point with band energies, 2 runs (13 atoms, 32 k-points, bands at 197 k-points): 12 to 15 s each on 16 vCPUs (AMD EPYC).", "r²SCAN single point with band energies, 4 runs (13 atoms, 32 k-points): from 8 s (bands at 1 k-point) to 11 s (bands at 10 k-points) on 4 vCPUs (AMD EPYC), summing to 36 s.", "Together these used 27 vCPU-minutes."]}}